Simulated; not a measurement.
{"formula": "YCuIn3", "space_group": "I4mm", "property": "relaxed structure and formation energy", "method": {"name": "r²SCAN", "program": "dft", "known_error": "On alloys and other crystals with few anions or none in our tests, it missed measured formation enthalpies by 0.05 eV per atom and volumes by 1.5% on average. Its competing phases and elements may have used any of our builds. Put on one zero, their energies agreed within 0.13 meV per atom in nine of ten, but about one magnetic run in fifty ended in another state."}, "notes": ["The hull is built from a list of measured and predicted phases of these elements, in the same method. Most of those were relaxed by a learned potential and then loosely by DFT, which in a few left the potential's cell as it was.", "In our tests the cohesive energies of 22 transition metals missed by 0.4 eV per atom on average, and a compound carries its elements' errors in proportion.", "The states at the Fermi level are averaged over about 0.1 eV.", "A label such as In1 counts that element's sites, in the structure's order.", "The formation energy is relative to hcp Y (ferromagnetic in r²SCAN, unlike the real metal; the moments lower that metal by about 40 meV per Y atom), fcc Cu and tetragonal In.", "Our list of phases has no other structure of this formula, so none was compared."], "caution": "Some of these results are doubtful; see the notes after them.", "values": {"formation_energy_eV_per_atom": -0.346, "energy_above_hull_meV_per_atom": 76, "cohesive_energy_eV_per_atom": 3.39, "band_gap_eV": 0.0, "states_at_fermi_level_per_eV_per_atom": 0.2, "unenhanced_sommerfeld_coefficient_mJ_per_K2_per_mol_of_atoms": 0.47, "density_g_per_cm3": 7.3, "volume_Å3_per_atom": 22.59, "magnetic_order": "none", "dimensions_of_bonding": 3, "is_polar": true, "nearest_neighbours_Å": {"Cu–In": 2.47, "Y–In": 3.32}, "neighbours": {"Y": "12 In (4 at 3.32, 4 at 3.47 and 4 at 3.90 Å) and 4 Cu at 3.32 Å", "Cu": "5 In (1 at 2.47 and 4 at 2.63 Å) and 4 Y at 3.32 Å", "In1": "1 Cu at 2.47 Å, 4 In at 2.97 Å and 4 Y at 3.32 Å", "In2": "2 Cu at 2.63 Å (112° apart), 6 In (2 at 2.97 and 4 at 3.08 Å) and 4 Y (2 at 3.47 and 2 at 3.90 Å)"}, "lowest_mixture_of_other_formulas": [{"formula": "YIn3", "space_group": "Pm-3m", "share_of_atoms": 0.8, "formation_energy_eV_per_atom": -0.528, "structure_is_from": "the Materials Project"}, {"formula": "Cu", "share_of_atoms": 0.2}], "energy_above_that_mixture_meV_per_atom": 76}, "structure": {"cell": {"a": 4.36, "c": 11.884}, "sites": [["Y", "2a", 0, 0, 0], ["Cu", "2a", 0, 0, 0.3956], ["In", "2a", 0, 0, 0.603], ["In", "4b", 0, 0.5, 0.2725]], "relaxed_in": "r²SCAN", "before_relaxation": {"source": "a guess, made by putting other elements into a structure that a learned potential had relaxed, and scaling its cell", "space_group": "I4mm", "cell": {"a": 4.351, "c": 11.739}, "sites": [["Y", "2a", 0, 0, 0], ["Cu", "2a", 0, 0, 0.3706], ["In", "2a", 0, 0, 0.5892], ["In", "4b", 0, 0.5, 0.2383]]}}, "notes_on_the_results": {"notes": ["DFT reaches this structure both by itself and after a learned potential has taken the relaxation's first steps. No distortion of lower symmetry was looked for, except any that an order of spins or orbitals brings, so the crystal may be unstable against one.", "The crystal's relaxation moved far from the starting structure.", "No lower state came from starting with parallel or opposed spins."]}, "run_times": {"relaxation_and_ground_state": ["The learned potential PET-MAD, first guess at the structure, which DFT may not use (5 atoms): 8 s on 4 vCPUs (AMD EPYC).", "r²SCAN single point, 10 runs: from 8 s (5 atoms, 256 k-points, light settings) to 39 s (10 atoms, 128 k-points, spin-polarised, light settings) on 4 vCPUs (Intel Xeon), summing to 3.2 min.", "r²SCAN single point (10 atoms, 144 k-points, spin-polarised, light settings): 15 s on 16 vCPUs (Intel Xeon).", "r²SCAN relaxation, 2 runs (5 atoms, 6 steps): 12 s (147 k-points) and 23 s (400 k-points) on 4 vCPUs (Intel Xeon).", "r²SCAN single point with band energies (5 atoms, 400 k-points, bands at 184 k-points): 28 s on 4 vCPUs (Intel Xeon).", "Together these used 21 vCPU-minutes."]}}